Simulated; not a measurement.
{"material": "amorphous SiO₂/largely crystalline HfO₂ with an oxide layer of 75% Ba and 25% Sc", "family": "dipole layers between amorphous silica and largely crystalline hafnia", "design": {"dopant": "Ba", "codopant": "Sc", "share": 25}, "added_cations_1e14_per_cm2": {"Ba": 5.44, "Sc": 1.81}, "method": "Learned potentials made this structure. NEP89 quenched the two films, and PET-MAD relaxed them, and then, with every mass set to 25 u, melted the middle of the stack at 5000 K, held it at 3200 K for 4.5 ps, cooled it to 1400 K in 9 ps and then to 100 K, and relaxed it. r²SCAN at 500 eV (PAW, Γ point, dipole correction) then relaxed it for up to 12 steps, towards 0.12 eV/Å. Atoms tagged 0 stayed where the potentials put them, and those tagged 2 moved as one body. The undoped stacks' and crystalline oxides' values were calculated beforehand in the DFT code, with the same PAW files. A threshold shift is the vacuum step of a blank, which is the same stack with a layer of HfO₂, less this stack's.", "check_against_measurements": "This method missed its check: for six elements, differences between mean shifts were 0.32 V off, where 0.25 was allowed and predicting no change gives 0.44. That supports a large change's direction, and not its size. The other quantities are unchecked. No measured shift was compared for Ba. Measured with Sc alone, in other stacks: −0.05 V for a whole film of its oxide, with fixed charge taken out (Adachi et al., ECS Transactions 11(4), 157, 2007).", "limits": "There is no silicon channel, gate metal or fixed charge, and the layer was put at the interface by hand. The potentials have no explicit long-range electrostatics. PET-MAD's energies favour large dipoles more than r²SCAN's do, so it probably exaggerates differences between layers. The slab's free faces can set its gap. The melt's height is fixed by an assumed volume for each oxide, which the added thickness mostly repeats.", "note": "This is one small glass. Its step scatters from glass to glass by 0.6 to 1.2 V, depending on the layer, so only the mean of many is a prediction. A state's shares are as the DFT code divides it among the atoms, and another division would give other shares.", "zero_of_the_shifts": "The blank only adds HfO₂ to HfO₂, which should shift nothing, yet its vacuum step lies 0.26 ± 0.05 V from that of the stack with no layer, for an unknown cause. So the zero of these shifts is unsure by about that much, and those from the blank were mostly more negative than the measured ones.", "threshold_shift_of_all_cells_V": {"mean": -1.13, "standard_error": 0.088, "cells": 126, "mean_from_the_stack_with_no_layer": -0.873}, "r2SCAN": {"vacuum_step_hafnia_less_silica_eV": -0.954, "slab_gap_eV": 4.007, "highest_filled_state_shares": {"Si": 0.01, "O": 0.89, "Hf": 0.0, "Sc": 0.02, "Ba": 0.07}, "lowest_empty_state_shares": {"Si": 0.0, "O": 0.39, "Hf": 0.6, "Sc": 0.01, "Ba": 0.0}, "threshold_shift_V": -0.419, "largest_force_left_eV_per_angstrom": 0.074, "dopants": {"Ba": {"effective_coordination_number": 6.16, "oxygen_bond_angstrom": 2.751, "share_of_its_oxygens_on_Si": 0.59, "share_of_its_oxygens_on_Hf": 0.55}, "Sc": {"effective_coordination_number": 4.47, "oxygen_bond_angstrom": 2.036, "share_of_its_oxygens_on_Si": 0.6, "share_of_its_oxygens_on_Hf": 0.4}}, "Si_O_Si_bridges": 41, "oxygens_on_one_Si": 14, "O_O_bonds": 0}, "structure_from_the_learned_potentials": {"cell_angstrom": [10.5, 10.5, 29.0], "elements": "Si Si Si O Si O Si O O O O Si Si Si Si O O Si O Si Si O O Si O Si O O Si O O Si O Si O Si Si O Si Si Si O O O O O O O O Si O O O O Si O O O O O O O O O O O O O O O O O O Hf Hf O O O O O O O O O Hf O O O O O O O O Hf O O O Hf O Hf O O Hf O Hf Hf Hf O O O Hf O O Hf Hf O O Hf O O Hf Hf O O O Hf Hf O O Hf Hf O Hf O O O O Hf Hf O O Hf O O Sc Ba O Sc Ba O Ba Ba O O Ba O O O Ba O O", "tags": "10111100011101110101110110100110100001000111000001010100100100000101011121111211211122212221211122121122112222222211222211212111121121211212122111111111111111111", "positions_angstrom": [[3.656, 5.538, 13.125], [4.583, 10.281, 5.986], [4.489, 5.963, 10.383], [1.695, 3.015, 11.03], [0.987, 9.319, 11.57], [8.325, 4.235, 9.953], [7.96, 3.932, 8.372], [3.571, 0.845, 5.228], [2.392, 4.998, 7.491], [1.043, 3.382, 13.605], [5.714, 6.697, 9.584], [7.596, 6.611, 13.55], [2.43, 1.911, 5.745], [2.409, 1.564, 10.999], [4.994, 2.799, 10.367], [2.758, 0.814, 9.599], [4.439, 0.126, 7.589], [1.184, 4.077, 12.192], [9.932, 1.533, 7.245], [8.932, 5.327, 11.006], [7.647, 1.258, 10.99], [4.472, 6.444, 11.95], [4.771, 2.489, 8.767], [5.095, 0.07, 16.378], [4.746, 4.374, 10.515], [3.667, 1.329, 8.391], [3.155, 6.344, 9.582], [2.744, 3.464, 5.317], [8.448, 7.494, 6.543], [10.263, 9.174, 12.631], [6.105, 1.336, 16.333], [3.612, 7.319, 6.274], [2.166, 5.396, 12.41], [7.721, 10.218, 5.805], [0.664, 5.128, 5.625], [2.115, 6.365, 8.322], [6.062, 6.389, 8.012], [8.562, 1.603, 12.26], [2.249, 4.91, 5.866], [8.604, 1.15, 8.098], [9.87, 1.815, 5.641], [4.012, 1.92, 11.39], [0.307, 8.83, 10.078], [9.051, 6.803, 10.305], [9.361, 3.34, 5.304], [0.924, 1.578, 5.176], [7.606, 2.42, 7.914], [9.434, 7.773, 7.821], [8.337, 8.736, 5.503], [10.1, 7.558, 9.307], [4.711, 6.505, 7.152], [6.502, 2.437, 10.795], [7.852, 10.403, 7.418], [2.244, 8.476, 12.074], [9.651, 4.77, 6.047], [9.295, 4.494, 7.62], [0.691, 6.409, 9.006], [6.132, 10.405, 5.46], [3.072, 6.178, 5.217], [7.964, 5.56, 12.312], [4.128, 8.732, 5.687], [7.008, 7.414, 7.237], [8.808, 6.131, 5.713], [6.715, 4.896, 8.002], [2.352, 7.602, 7.283], [1.495, 0.433, 11.696], [8.712, 0.802, 5.062], [7.342, 8.141, 13.14], [2.51, 1.845, 7.373], [8.659, 0.988, 9.7], [4.148, 4.093, 13.521], [10.331, 4.79, 11.606], [8.659, 1.583, 23.865], [0.422, 8.464, 18.374], [8.398, 0.064, 19.731], [1.576, 7.37, 19.439], [4.2, 10.466, 17.791], [8.629, 3.334, 21.91], [7.603, 1.908, 19.004], [5.747, 9.078, 16.349], [0.975, 8.569, 23.938], [6.76, 6.992, 19.6], [1.042, 8.693, 16.443], [4.61, 5.076, 20.348], [4.784, 5.071, 22.395], [8.663, 8.575, 23.874], [8.626, 10.322, 21.919], [9.544, 8.59, 20.147], [5.904, 3.324, 22.098], [3.414, 1.576, 23.877], [8.632, 6.833, 21.909], [9.739, 10.357, 18.221], [0.659, 6.827, 22.109], [3.681, 3.333, 19.766], [7.95, 3.67, 15.903], [9.733, 5.127, 20.314], [3.415, 8.566, 23.865], [7.373, 6.824, 23.491], [4.714, 1.475, 20.349], [10.039, 5.079, 22.396], [8.29, 0.148, 14.503], [2.538, 4.724, 18.858], [7.368, 3.329, 23.491], [3.38, 6.805, 21.917], [3.297, 6.442, 19.53], [5.792, 8.119, 18.348], [10.039, 8.574, 22.408], [3.374, 10.328, 21.92], [3.375, 3.315, 21.911], [3.413, 5.062, 23.871], [10.04, 1.577, 22.403], [0.973, 1.577, 23.933], [0.97, 5.077, 23.929], [7.371, 10.326, 23.499], [5.229, 6.189, 15.9], [1.817, 9.997, 18.676], [0.652, 3.327, 22.112], [2.124, 10.322, 23.508], [6.224, 8.572, 23.922], [0.653, 10.324, 22.125], [8.96, 3.371, 19.637], [8.834, 5.404, 16.514], [6.218, 5.075, 23.92], [4.418, 8.596, 19.985], [8.66, 5.083, 23.862], [8.639, 6.734, 19.772], [6.557, 3.041, 17.43], [6.865, 10.392, 11.404], [7.043, 9.622, 18.739], [2.123, 6.818, 23.502], [3.539, 0.002, 19.761], [1.371, 1.357, 16.625], [4.783, 1.576, 22.401], [6.827, 6.82, 16.892], [6.221, 1.582, 23.924], [9.89, 1.53, 20.287], [9.452, 7.037, 17.913], [4.791, 8.57, 22.398], [0.667, 1.384, 18.541], [5.899, 10.326, 22.114], [10.279, 3.1, 18.204], [2.123, 3.323, 23.5], [5.905, 6.821, 22.1], [7.873, 4.563, 18.391], [2.381, 10.179, 16.582], [8.305, 9.023, 16.192], [2.283, 1.787, 19.622], [8.388, 9.905, 12.78], [6.332, 3.104, 13.799], [0.142, 5.104, 16.035], [4.697, 9.134, 12.609], [2.399, 3.864, 16.119], [3.907, 0.071, 15.253], [4.195, 6.886, 17.728], [0.852, 7.154, 14.16], [8.741, 6.552, 14.736], [3.55, 6.473, 14.496], [4.798, 3.006, 18.24], [9.806, 2.115, 14.771], [5.327, 4.326, 16.212], [6.264, 5.966, 14.186]]}, "structure_after_r2SCAN": {"cell_angstrom": [10.5, 10.5, 29.0], "elements": "Si Si Si O Si O Si O O O O Si Si Si Si O O Si O Si Si O O Si O Si O O Si O O Si O Si O Si Si O Si Si Si O O O O O O O O Si O O O O Si O O O O O O O O O O O O O O O O O O Hf Hf O O O O O O O O O Hf O O O O O O O O Hf O O O Hf O Hf O O Hf O Hf Hf Hf O O O Hf O O Hf Hf O O Hf O O Hf Hf O O O Hf Hf O O Hf Hf O Hf O O O O Hf Hf O O Hf O O Sc Ba O Sc Ba O Ba Ba O O Ba O O O Ba O O", "tags": "10111100011101110101110110100110100001000111000001010100100100000101011121111211211122212221211122121122112222222211222211212111121121211212122111111111111111111", "positions_angstrom": [[3.59, 5.41, 13.046], [4.583, 10.281, 5.986], [4.484, 5.939, 10.364], [1.62, 2.907, 10.888], [0.954, 9.25, 11.58], [8.328, 4.156, 9.94], [7.96, 3.932, 8.372], [3.571, 0.845, 5.228], [2.392, 4.998, 7.491], [1.059, 3.182, 13.476], [5.713, 6.685, 9.584], [7.486, 6.438, 13.468], [2.43, 1.911, 5.745], [2.395, 1.487, 10.961], [4.98, 2.779, 10.363], [2.779, 0.735, 9.576], [4.439, 0.126, 7.589], [1.152, 3.933, 12.093], [9.932, 1.533, 7.245], [8.912, 5.256, 10.975], [7.612, 1.188, 10.958], [4.421, 6.375, 11.935], [4.771, 2.489, 8.767], [4.945, -0.308, 16.181], [4.754, 4.354, 10.487], [3.667, 1.329, 8.391], [3.156, 6.341, 9.571], [2.744, 3.464, 5.317], [8.448, 7.494, 6.543], [10.222, 9.138, 12.631], [5.938, 0.967, 16.146], [3.612, 7.319, 6.274], [2.143, 5.243, 12.266], [7.721, 10.218, 5.805], [0.664, 5.128, 5.625], [2.115, 6.365, 8.322], [6.062, 6.389, 8.012], [8.517, 1.509, 12.234], [2.249, 4.91, 5.866], [8.604, 1.15, 8.098], [9.87, 1.815, 5.641], [3.974, 1.913, 11.367], [0.274, 8.796, 10.081], [9.052, 6.735, 10.291], [9.361, 3.34, 5.304], [0.924, 1.578, 5.176], [7.606, 2.42, 7.914], [9.434, 7.773, 7.821], [8.337, 8.736, 5.503], [10.088, 7.525, 9.303], [4.711, 6.505, 7.152], [6.481, 2.388, 10.785], [7.852, 10.403, 7.418], [2.168, 8.348, 12.073], [9.651, 4.77, 6.047], [9.295, 4.494, 7.62], [0.686, 6.388, 8.994], [6.132, 10.405, 5.46], [3.072, 6.178, 5.217], [7.882, 5.444, 12.216], [4.128, 8.732, 5.687], [7.008, 7.414, 7.237], [8.808, 6.131, 5.713], [6.715, 4.896, 8.002], [2.352, 7.602, 7.283], [1.521, 0.343, 11.685], [8.712, 0.802, 5.062], [7.313, 7.989, 13.096], [2.51, 1.845, 7.373], [8.649, 0.952, 9.69], [4.083, 3.972, 13.456], [10.291, 4.714, 11.612], [8.49, 1.139, 23.638], [0.266, 8.046, 18.189], [8.249, -0.345, 19.515], [1.442, 6.962, 19.229], [4.046, 10.039, 17.583], [8.46, 2.89, 21.683], [7.437, 1.515, 18.806], [5.59, 8.703, 16.104], [0.806, 8.125, 23.711], [6.601, 6.65, 19.428], [0.868, 8.291, 16.252], [4.467, 4.63, 20.116], [4.615, 4.627, 22.167], [8.494, 8.132, 23.647], [8.457, 9.879, 21.691], [9.386, 8.156, 19.931], [5.734, 2.881, 21.871], [3.244, 1.132, 23.65], [8.463, 6.39, 21.682], [9.584, 9.941, 18.011], [0.49, 6.384, 21.882], [3.521, 2.906, 19.533], [7.8, 3.318, 15.747], [9.594, 4.694, 20.095], [3.246, 8.123, 23.638], [7.204, 6.381, 23.264], [4.548, 1.045, 20.118], [9.87, 4.636, 22.169], [8.129, -0.004, 14.428], [2.384, 4.321, 18.647], [7.199, 2.885, 23.264], [3.211, 6.361, 21.69], [3.155, 6.03, 19.334], [5.646, 7.758, 18.16], [9.87, 8.13, 22.18], [3.205, 9.884, 21.693], [3.206, 2.872, 21.684], [3.244, 4.618, 23.644], [9.871, 1.133, 22.176], [0.804, 1.134, 23.706], [0.801, 4.633, 23.702], [7.202, 9.883, 23.272], [5.081, 5.877, 15.753], [1.657, 9.586, 18.454], [0.482, 2.883, 21.885], [1.955, 9.879, 23.281], [6.055, 8.129, 23.695], [0.484, 9.88, 21.898], [8.812, 2.952, 19.418], [8.697, 5.047, 16.349], [6.049, 4.632, 23.693], [4.259, 8.179, 19.795], [8.491, 4.64, 23.634], [8.464, 6.289, 19.556], [6.391, 2.662, 17.246], [6.806, 10.33, 11.339], [6.891, 9.269, 18.487], [1.954, 6.375, 23.274], [3.364, -0.42, 19.547], [1.257, 0.958, 16.424], [4.614, 1.132, 22.173], [6.676, 6.488, 16.751], [6.052, 1.138, 23.696], [9.739, 1.105, 20.063], [9.306, 6.631, 17.718], [4.622, 8.127, 22.171], [0.514, 0.966, 18.317], [5.73, 9.882, 21.887], [10.088, 2.658, 17.954], [1.954, 2.879, 23.272], [5.736, 6.377, 21.873], [7.709, 4.198, 18.236], [2.225, 9.76, 16.363], [8.166, 8.715, 15.991], [2.115, 1.372, 19.415], [8.307, 9.784, 12.708], [6.256, 2.879, 13.67], [-0.024, 4.679, 15.837], [4.618, 8.982, 12.644], [2.326, 3.515, 15.959], [3.76, -0.276, 15.049], [4.039, 6.527, 17.545], [0.699, 6.865, 13.982], [8.617, 6.289, 14.65], [3.408, 6.314, 14.416], [4.586, 2.557, 17.97], [9.768, 1.899, 14.667], [5.23, 4.009, 16.067], [6.136, 5.792, 14.045]]}, "run_times": ["melt and quench of 2 cells with the learned potential PET-MAD, 64 runs (161 atoms): 2,143 to 4,355 s each on 4 vCPUs (AMD EPYC, Intel Xeon).", "r²SCAN relaxation, 127 runs (161 atoms): 105 to 1,159 s each on 16 vCPUs (AMD EPYC, Intel Xeon).", "HSE06 single point, 4 runs (161 atoms): 403 to 1,160 s each on 16 vCPUs (AMD EPYC, Intel Xeon)."]}